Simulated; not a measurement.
{"formula": "Co5RuGa6", "space_group": "Cmmm", "property": "altermagnetism and spin splitting", "method": {"name": "r²SCAN", "program": "dft", "known_error": "Its classing of a given order agreed with a second analysis for all 137 antiferromagnets in our tests, so it is as sure as the calculated order and structure."}, "notes": ["The remaining notes are on the crystal's structure and ground state.", "r²SCAN puts the magnetic metals Cr, Fe and Co too low in energy beside many of their compounds, so one that has been made can seem unstable, most of all where that element is among its competing phases.", "r²SCAN can give a metal moments that are too large, or that the real one lacks, and can choose the wrong order."], "caution": "The crystal's structure or ground state is in some doubt; see the notes after the results.", "values": {"is_altermagnet": false, "largest_spin_moment_within_a_sphere_μB": 0.88}, "structure": {"cell": {"a": 4.06, "b": 12.191, "c": 5.794}, "sites": [["Co", "2a", 0, 0, 0], ["Co", "4i", 0, 0.3326, 0], ["Co", "4j", 0, 0.3312, 0.5], ["Ru", "2d", 0, 0, 0.5], ["Ga", "4l", 0, 0.5, 0.2424], ["Ga", "8n", 0, 0.1691, 0.2477]], "relaxed_in": "r²SCAN", "starting_structure": "a calculated one from the Alexandria database"}, "ground_state": {"method": "r²SCAN", "program": "dft", "energy_above_hull_meV_per_atom": 24, "magnetic_order": "antiferromagnetic"}, "notes_on_the_results": {"notes": ["In the calculated order, spins are opposed in half of the Co2–Co2 pairs at 2.86 Å and in all at 4.06 Å. An element's sites are numbered as they come in the structure. The real crystal's pattern can be another.", "It isn't an altermagnet, since a translation takes one spin's atoms to the other's, which makes the two spins' bands the same at every k-point. None of the orders that were searched is one.", "The remaining notes are on the crystal's structure and ground state.", "In its magnetic order, a distortion strains the crystal by up to 0.4%, which is averaged out in the structure that is given."]}}